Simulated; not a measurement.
{"formula": "Sr2LaIrO6", "space_group": "P2_1/c", "property": "Bader charges", "method": {"name": "r²SCAN, with Bader's analysis of the density", "program": "our DFT code", "known_error": "In our tests on over 100 crystals, our DFT code's and VASP's mean charges of an element differed by 0.01 e in the median, and by about 0.3 e at most, in perchlorates, where our DFT code's match a calculation with all the electrons."}, "notes": ["A Bader charge is not an oxidation state: in a salt it's usually smaller, and in an alloy it also counts how the atoms share the space.", "Our own script averages the atoms' charges, and gives any maximum of the density on a bond between two like atoms of a non-metal or metalloid to those atoms.", "Electrons between the atoms, as in an electride, count as an atom's unless the density has a maximum there.", "The values leave out spin–orbit coupling.", "The remaining notes are on the crystal's structure and ground state.", "Without a U, r²SCAN can turn an insulating oxide or halide with moments into a metal.", "The magnetic orders were compared without spin–orbit coupling, which is strong on Ir, and can change which is lowest.", "r²SCAN can give a metal moments that are too large, or that the real one lacks, and can choose the wrong order."], "caution": "The crystal's structure or ground state is in some doubt; see the notes after the results.", "values": {"mean_charges_e": {"Sr": 1.62, "La": 2.06, "Ir": 2.06, "O": -1.23}, "mean_basin_volumes_Å3": {"Sr": 16.9, "La": 17.8, "Ir": 11.3, "O": 14.0}}, "structure": {"cell": {"a": 5.883, "b": 5.994, "c": 10.114, "beta": 124.29}, "sites": [["Sr", "4e", 0.2676, 0.0473, 0.7526], ["La", "2a", 0, 0, 0], ["Ir", "2d", 0.5, 0, 0.5], ["O", "4e", 0.1835, 0.0284, 0.2761], ["O", "4e", 0.279, 0.6878, 0.0463], ["O", "4e", 0.3702, 0.2296, 0.0528]], "relaxed_in": "r²SCAN", "starting_structure": "a calculated one from the Alexandria database"}, "ground_state": {"method": "r²SCAN", "program": "our DFT code", "energy_above_hull_meV_per_atom": 34, "magnetic_order": "ferromagnetic"}, "notes_on_the_results": {"notes": ["The remaining notes are on the crystal's structure and ground state.", "By the formula's charges, its Ir has four 5d electrons, and in an octahedron spin–orbit coupling usually leaves such an ion with no moment (J = 0). So the real crystal may well have no moments on Ir, and no order of them. In our tests K₂OsBr₆ and Ba₂YIrO₆ kept their moments even with the coupling, though both are really non-magnetic (Warzanowski et al., doi:10.1103/PhysRevB.108.125120, 2023; and Hammerath et al., arXiv:1707.06027, 2017)."]}, "run_times": {"this_property": ["Our DFT code, r²SCAN single point with Bader charges (20 atoms, 480 k-points, spin-polarised): 2.2 min on 16 vCPUs (AMD EPYC)."]}}